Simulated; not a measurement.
{"formula": "CaMg2Rh2", "space_group": "P4/mbm", "property": "Bader charges", "method": {"name": "r²SCAN, with Bader's analysis of the density", "program": "our DFT code", "known_error": "In our tests on over 100 crystals, our DFT code's and VASP's mean charges of an element differed by 0.01 e in the median, and by about 0.3 e at most, in perchlorates, where our DFT code's match a calculation with all the electrons."}, "notes": ["A Bader charge is not an oxidation state: in a salt it's usually smaller, and in an alloy it also counts how the atoms share the space.", "Our own script averages the atoms' charges, and gives any maximum of the density on a bond between two like atoms of a non-metal or metalloid to those atoms.", "Electrons between the atoms, as in an electride, count as an atom's unless the density has a maximum there."], "values": {"mean_charges_e": {"Ca": 1.23, "Mg": 1.51, "Rh": -2.13}, "mean_basin_volumes_Å3": {"Ca": 13.9, "Mg": 6.2, "Rh": 31.6}}, "structure": {"cell": {"a": 7.573, "c": 3.118}, "sites": [["Ca", "2a", 0, 0, 0], ["Mg", "4h", 0.1386, 0.6386, 0.5], ["Rh", "4g", 0.3457, 0.8457, 0]], "relaxed_in": "r²SCAN", "starting_structure": "a calculated one from the Open Quantum Materials Database"}, "ground_state": {"method": "r²SCAN", "program": "our DFT code", "energy_above_hull_meV_per_atom": 41, "magnetic_order": "none"}, "run_times": {"this_property": ["Our DFT code, r²SCAN single point with Bader charges (10 atoms, 500 k-points): 23 s on 4 vCPUs (AMD EPYC)."]}}